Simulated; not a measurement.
{"material": "amorphous SiO₂/largely crystalline HfO₂ with an oxide layer of 75% Sn and 25% Nd", "family": "dipole layers between amorphous silica and largely crystalline hafnia", "design": {"dopant": "Sn", "codopant": "Nd", "share": 25}, "added_cations_1e14_per_cm2": {"Nd": 1.81, "Sn": 5.44}, "method": "Learned potentials made this structure. NEP89 quenched the two films, and PET-MAD relaxed them, and then, with every mass set to 25 u, melted the middle of the stack at 5000 K, held it at 3200 K for 4.5 ps, cooled it to 1400 K in 9 ps and then to 100 K, and relaxed it. r²SCAN in our DFT code at 500 eV (PAW, Γ point, dipole correction) then relaxed it for up to 12 steps, towards 0.12 eV/Å. Atoms tagged 0 stayed where the potentials put them, and those tagged 2 moved as one body. The undoped stacks' and crystalline oxides' values were calculated beforehand in our DFT code, with the same PAW files. A threshold shift is the vacuum step of a blank, which is the same stack with a layer of HfO₂, less this stack's. The learned potential is poor for open 4f shells, so it melted La in place of Nd, and only the DFT relaxation tells the two apart. There Nd is trivalent, with its 4f electrons held in the core, so their levels are left out of the gap.", "check_against_measurements": "This method missed its check: for six elements, differences between mean shifts were 0.32 V off, where 0.25 was allowed and predicting no change gives 0.44. That supports a large change's direction, and not its size. The other quantities are unchecked. No measured shift was compared for Nd. No measured shift was compared for Sn.", "limits": "There is no silicon channel, gate metal or fixed charge, and the layer was put at the interface by hand. The potentials have no explicit long-range electrostatics. PET-MAD's energies favour large dipoles more than r²SCAN's do, so it probably exaggerates differences between layers. The slab's free faces can set its gap. The melt's height is fixed by an assumed volume for each oxide, which the added thickness mostly repeats.", "note": "This is one small glass. Its step scatters from glass to glass by 0.6 to 1.2 V, depending on the layer, so only the mean of many is a prediction. A state's shares are as our DFT code divides it among the atoms, and another division would give other shares.", "caution": "Some of these results are doubtful; see the notes after them.", "zero_of_the_shifts": "The blank only adds HfO₂ to HfO₂, which should shift nothing, yet its vacuum step lies 0.26 ± 0.05 V from that of the stack with no layer, for an unknown cause. So the zero of these shifts is unsure by about that much, and those from the blank were mostly more negative than the measured ones. This layer's mean shift is negative from the blank and positive from the stack with no layer, so the calculation doesn't show which way it moves a threshold.", "threshold_shift_of_all_cells_V": {"mean": -0.174, "standard_error": 0.07, "cells": 122, "mean_from_the_stack_with_no_layer": 0.072}, "r2SCAN": {"vacuum_step_hafnia_less_silica_eV": -1.31, "slab_gap_eV": 3.088, "highest_filled_state_shares": {"O": 0.95, "Si": 0.0, "Hf": 0.04, "Sn": 0.0, "Nd": 0.0}, "lowest_empty_state_shares": {"O": 0.61, "Si": 0.02, "Hf": 0.03, "Sn": 0.32, "Nd": 0.02}, "threshold_shift_V": -0.183, "largest_force_left_eV_per_angstrom": 0.108, "dopants": {"Nd": {"effective_coordination_number": 5.5, "oxygen_bond_angstrom": 2.425, "share_of_its_oxygens_on_Si": 0.0, "share_of_its_oxygens_on_Hf": 0.67}, "Sn": {"effective_coordination_number": 4.13, "oxygen_bond_angstrom": 1.982, "share_of_its_oxygens_on_Si": 0.29, "share_of_its_oxygens_on_Hf": 0.43}}, "Si_O_Si_bridges": 45, "oxygens_on_one_Si": 6, "O_O_bonds": 0}, "HSE06_on_that_structure": {"vacuum_step_hafnia_less_silica_eV": -1.399, "slab_gap_eV": 4.191}, "structure_from_the_learned_potentials": {"cell_angstrom": [10.5, 10.5, 29.0], "elements": "O Si Si O O Si Si O O Si O O Si O O O O O Si O O O O O O O O O Si O O Si O O O Si Si O O O Si O O O Si O O Si O O Si Si Si O Si O O O O Si O O Si Si Si O Si Si O O O O Hf Hf O Hf Hf O O O Hf Hf O O O O O O O O O O Hf O O O Hf Hf Hf O O O O O O Hf O Hf O O O O O O O O O Hf Hf Hf O O O Hf O O O Hf O O Hf Hf Hf O O Hf O O Hf O O Hf O Hf O O Sn O O O Nd Sn O O O Sn Nd O Sn O Sn O O O O O Sn", "tags": "10001011111010010011000010101010111011110000100001011100011010100010011012111211221212221212222112122111222112121122222121111112121121222211112211111111111111111111111", "positions_angstrom": [[10.038, 0.123, 9.759], [2.773, 7.508, 5.981], [5.548, 6.995, 6.786], [3.584, 1.217, 7.726], [2.694, 0.967, 10.163], [3.217, 6.475, 8.492], [9.962, 5.396, 10.512], [2.77, 3.129, 11.789], [4.834, 9.981, 9.408], [4.093, 10.143, 12.622], [8.427, 2.462, 9.044], [2.497, 7.604, 7.581], [2.254, 1.622, 11.592], [8.548, 8.969, 5.824], [0.393, 4.509, 6.56], [1.412, 7.492, 12.197], [6.854, 7.806, 7.297], [10.115, 5.268, 8.923], [4.02, 0.899, 9.223], [5.178, 4.058, 12.874], [9.142, 8.653, 8.394], [6.147, 5.694, 6.024], [2.276, 0.732, 5.594], [8.913, 0.657, 7.361], [0.923, 5.232, 11.153], [10.33, 0.14, 5.216], [0.658, 1.41, 11.765], [8.212, 4.478, 7.267], [9.808, 0.615, 11.296], [4.796, 1.503, 5.444], [9.176, 4.124, 11.09], [2.027, 4.667, 6.514], [2.997, 6.958, 10.027], [9.462, 9.833, 12.246], [4.978, 2.105, 9.686], [0.05, 9.358, 8.814], [5.437, 3.639, 9.516], [3.013, 0.84, 12.787], [6.827, 8.534, 11.014], [3.35, 9.014, 11.683], [6.69, 4.342, 6.724], [7.545, 0.778, 5.1], [4.416, 7.71, 5.829], [2.776, 3.269, 6.104], [6.115, 9.904, 10.466], [5.593, 3.934, 7.867], [2.401, 5.958, 5.546], [9.656, 5.201, 7.376], [9.346, 6.672, 6.765], [8.576, 1.686, 11.499], [8.824, 0.057, 5.829], [1.497, 5.899, 12.511], [2.23, 8.092, 10.912], [1.094, 8.661, 9.873], [1.202, 10.078, 5.921], [2.55, 5.073, 8.002], [4.798, 6.534, 8.146], [9.217, 6.769, 10.885], [4.392, 4.567, 10.359], [6.364, 1.635, 5.857], [6.768, 3.703, 10.441], [6.475, 1.238, 7.439], [8.201, 2.977, 10.573], [3.366, 1.736, 6.211], [7.773, 1.135, 8.423], [0.888, 9.844, 7.512], [3.906, 4.299, 11.929], [8.456, 7.984, 7.089], [6.737, 3.186, 5.612], [3.067, 5.514, 12.623], [7.284, 0.189, 9.648], [1.851, 8.677, 5.328], [4.437, 2.916, 19.765], [4.508, 2.145, 23.474], [8.21, 4.551, 18.193], [8.046, 3.278, 19.748], [1.052, 8.425, 19.818], [2.757, 0.997, 23.898], [0.87, 9.734, 18.226], [8.091, 1.918, 17.996], [2.755, 10.062, 22.371], [6.261, 10.061, 22.369], [0.676, 5.435, 13.82], [4.508, 3.398, 21.892], [4.548, 9.929, 14.172], [6.26, 8.688, 23.839], [9.758, 8.687, 23.85], [8.019, 8.65, 21.887], [3.49, 8.985, 17.832], [2.756, 6.249, 23.899], [6.165, 9.748, 20.066], [4.508, 0.673, 22.083], [9.756, 4.807, 22.375], [8.008, 5.926, 22.079], [6.259, 0.996, 23.897], [2.772, 9.746, 20.194], [8.004, 8.354, 19.753], [4.508, 7.396, 23.471], [2.794, 5.64, 18.661], [1.0, 8.65, 21.887], [8.01, 3.4, 21.89], [9.72, 2.021, 19.978], [6.083, 5.102, 16.414], [6.408, 2.058, 19.94], [1.007, 0.677, 22.082], [2.755, 4.809, 22.377], [4.507, 5.923, 22.084], [0.977, 3.141, 19.794], [6.2, 4.535, 19.963], [6.26, 3.438, 23.845], [2.637, 1.925, 20.0], [8.01, 0.676, 22.079], [0.98, 1.834, 18.105], [9.82, 9.812, 20.26], [1.007, 3.398, 21.895], [2.754, 8.689, 23.839], [6.258, 6.248, 23.898], [8.01, 2.143, 23.473], [6.258, 4.81, 22.374], [6.426, 5.783, 18.266], [4.509, 8.648, 21.887], [3.781, 3.86, 18.103], [2.754, 7.17, 20.136], [6.476, 0.563, 18.53], [9.792, 7.271, 19.861], [9.919, 3.557, 15.539], [9.786, 4.577, 20.225], [8.009, 7.396, 23.47], [0.986, 4.499, 18.235], [9.754, 3.435, 23.849], [9.823, 0.563, 18.544], [2.619, 0.494, 18.403], [1.004, 7.396, 23.472], [2.725, 4.456, 20.315], [9.755, 6.244, 23.9], [9.758, 10.058, 22.373], [9.758, 0.992, 23.9], [1.006, 5.924, 22.084], [4.444, 8.229, 19.736], [2.737, 5.865, 16.46], [4.542, 1.172, 18.588], [9.797, 5.85, 18.372], [2.758, 3.438, 23.85], [1.007, 2.143, 23.477], [8.176, 9.773, 18.294], [1.098, 8.615, 15.443], [4.711, 0.94, 15.504], [6.858, 2.256, 15.082], [6.076, 0.117, 16.632], [8.786, 7.473, 13.886], [2.192, 3.441, 16.204], [8.578, 2.196, 15.999], [4.313, 2.898, 15.19], [8.006, 7.1, 18.063], [9.585, 0.538, 16.301], [5.976, 4.069, 14.71], [9.447, 8.695, 15.872], [1.187, 7.089, 18.187], [2.357, 7.811, 16.617], [9.813, 6.323, 16.334], [8.488, 8.129, 12.038], [6.303, 7.273, 19.936], [2.924, 1.042, 16.436], [4.539, 6.627, 18.376], [7.689, 4.776, 13.923], [5.454, 0.08, 11.807], [9.364, 5.399, 14.647]]}, "structure_after_r2SCAN": {"cell_angstrom": [10.5, 10.5, 29.0], "elements": "O Si Si O O Si Si O O Si O O Si O O O O O Si O O O O O O O O O Si O O Si O O O Si Si O O O Si O O O Si O O Si O O Si Si Si O Si O O O O Si O O Si Si Si O Si Si O O O O Hf Hf O Hf Hf O O O Hf Hf O O O O O O O O O O Hf O O O Hf Hf Hf O O O O O O Hf O Hf O O O O O O O O O Hf Hf Hf O O O Hf O O O Hf O O Hf Hf Hf O O Hf O O Hf O O Hf O Hf O O Sn O O O Nd Sn O O O Sn Nd O Sn O Sn O O O O O Sn", "tags": "10001011111010010011000010101010111011110000100001011100011010100010011012111211221212221212222112122111222112121122222121111112121121222211112211111111111111111111111", "positions_angstrom": [[10.041, 0.129, 9.738], [2.773, 7.508, 5.981], [5.548, 6.995, 6.786], [3.584, 1.217, 7.726], [2.65, 0.89, 10.106], [3.217, 6.475, 8.492], [9.942, 5.388, 10.49], [2.606, 3.086, 11.632], [4.819, 9.956, 9.319], [4.053, 10.054, 12.486], [8.419, 2.461, 9.047], [2.497, 7.604, 7.581], [2.193, 1.543, 11.523], [8.548, 8.969, 5.824], [0.393, 4.509, 6.56], [1.415, 7.434, 12.196], [6.854, 7.806, 7.297], [10.115, 5.268, 8.923], [4.005, 0.875, 9.208], [5.064, 3.827, 12.653], [9.142, 8.653, 8.394], [6.147, 5.694, 6.024], [2.276, 0.732, 5.594], [8.913, 0.657, 7.361], [0.921, 5.226, 11.067], [10.33, 0.14, 5.216], [0.623, 1.277, 11.801], [8.212, 4.478, 7.267], [9.747, 0.571, 11.275], [4.796, 1.503, 5.444], [9.152, 4.132, 11.099], [2.027, 4.667, 6.514], [2.965, 6.902, 10.024], [9.315, 9.775, 12.164], [4.965, 2.071, 9.704], [0.05, 9.358, 8.814], [5.412, 3.609, 9.49], [3.048, 0.817, 12.69], [6.732, 8.446, 10.869], [3.292, 8.992, 11.534], [6.69, 4.342, 6.724], [7.545, 0.778, 5.1], [4.416, 7.71, 5.829], [2.776, 3.269, 6.104], [6.084, 9.86, 10.373], [5.593, 3.934, 7.867], [2.401, 5.958, 5.546], [9.656, 5.201, 7.376], [9.346, 6.672, 6.765], [8.556, 1.688, 11.479], [8.824, 0.057, 5.829], [1.463, 5.831, 12.456], [2.17, 8.027, 10.876], [1.037, 8.599, 9.861], [1.202, 10.078, 5.921], [2.55, 5.073, 8.002], [4.798, 6.534, 8.146], [9.218, 6.772, 10.824], [4.305, 4.529, 10.251], [6.364, 1.635, 5.857], [6.745, 3.713, 10.405], [6.475, 1.238, 7.439], [8.176, 2.988, 10.568], [3.366, 1.736, 6.211], [7.773, 1.135, 8.423], [0.888, 9.844, 7.512], [3.784, 4.207, 11.789], [8.456, 7.984, 7.089], [6.737, 3.186, 5.612], [3.023, 5.414, 12.577], [7.285, 0.167, 9.632], [1.851, 8.677, 5.328], [4.194, 2.639, 19.39], [4.266, 1.862, 23.084], [7.97, 4.3, 17.829], [7.81, 3.01, 19.368], [0.818, 8.153, 19.443], [2.515, 0.713, 23.508], [0.634, 9.473, 17.863], [7.878, 1.667, 17.625], [2.513, 9.779, 21.98], [6.018, 9.777, 21.979], [0.574, 5.281, 13.679], [4.266, 3.114, 21.502], [4.418, 9.687, 14.008], [6.018, 8.405, 23.449], [9.516, 8.404, 23.46], [7.777, 8.366, 21.497], [3.257, 8.729, 17.448], [2.514, 5.966, 23.509], [5.934, 9.476, 19.684], [4.266, 0.39, 21.693], [9.513, 4.524, 21.985], [7.765, 5.642, 21.689], [6.017, 0.712, 23.507], [2.54, 9.47, 19.809], [7.782, 8.1, 19.378], [4.265, 7.112, 23.081], [2.572, 5.393, 18.28], [0.758, 8.366, 21.497], [7.768, 3.116, 21.5], [9.49, 1.755, 19.604], [5.862, 4.951, 16.08], [6.176, 1.794, 19.57], [0.765, 0.393, 21.692], [2.512, 4.525, 21.987], [4.264, 5.639, 21.694], [0.751, 2.872, 19.415], [5.96, 4.269, 19.595], [6.017, 3.154, 23.455], [2.4, 1.64, 19.622], [7.768, 0.393, 21.689], [0.757, 1.586, 17.717], [9.573, 9.542, 19.872], [0.764, 3.115, 21.505], [2.511, 8.405, 23.449], [6.016, 5.964, 23.508], [7.768, 1.86, 23.082], [6.016, 4.526, 21.984], [6.214, 5.558, 17.942], [4.267, 8.364, 21.497], [3.529, 3.579, 17.727], [2.522, 6.902, 19.764], [6.265, 0.305, 18.176], [9.564, 7.002, 19.513], [9.799, 3.261, 15.212], [9.557, 4.3, 19.838], [7.767, 7.112, 23.08], [0.764, 4.236, 17.855], [9.511, 3.152, 23.458], [9.602, 0.307, 18.176], [2.387, 0.219, 18.03], [0.762, 7.113, 23.081], [2.489, 4.179, 19.923], [9.512, 5.96, 23.509], [9.516, 9.774, 21.982], [9.515, 0.709, 23.51], [0.763, 5.641, 21.693], [4.209, 7.964, 19.362], [2.528, 5.614, 16.113], [4.317, 0.913, 18.201], [9.577, 5.574, 18.043], [2.515, 3.155, 23.46], [0.765, 1.859, 23.087], [7.956, 9.508, 17.906], [0.835, 8.368, 15.11], [4.496, 0.754, 15.258], [6.68, 2.022, 14.798], [5.876, -0.124, 16.295], [8.529, 7.308, 13.723], [1.945, 3.145, 15.948], [8.423, 1.924, 15.644], [4.127, 2.698, 14.95], [7.798, 6.863, 17.699], [9.373, 0.25, 15.957], [5.808, 3.837, 14.472], [9.194, 8.406, 15.666], [0.957, 6.833, 17.822], [2.12, 7.548, 16.233], [9.6, 6.057, 16.042], [8.35, 8.074, 11.932], [6.082, 7.01, 19.571], [2.67, 0.819, 16.08], [4.313, 6.375, 18.016], [7.558, 4.488, 13.677], [5.434, 0.012, 11.727], [9.225, 5.115, 14.377]]}, "notes_on_the_results": {"known_limit": "Where our DFT code holds a lanthanide's 4f shell in the core, it uses pslibrary's PAW files with an added f projector. That projector was set by agreement with VASP, so a repeat in VASP isn't wholly independent. "}, "run_times": ["melt and quench of 2 cells with the learned potential PET-MAD, 64 runs (167 atoms): 2,183 to 5,127 s each on 4 vCPUs (AMD EPYC, Intel Xeon).", "r²SCAN relaxation in our DFT code, 128 runs (167 atoms): 126 to 1,354 s each on 16 vCPUs (AMD EPYC, Intel Xeon).", "HSE06 single point in our DFT code, 3 runs (167 atoms): 932 to 1,155 s each on 16 vCPUs (Intel Xeon)."]}